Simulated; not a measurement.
{"formula": "C13H15NO", "space_group": "P-1", "property": "electric field gradients and quadrupole couplings", "method": {"name": "r²SCAN+rVV10", "program": "dft", "known_error": "In our tests on 74 crystals, 83 quadrupole couplings of various elements lay typically 10% from the measured ones, and within 25% four times in five, though small ones can be far off."}, "notes": ["The gradients are for atoms at rest. Vzz is the tensor's principal value of largest size. A coupling is the size of eQVzz/h, for the isotope's tabulated quadrupole moment Q (Stone, IAEA, INDC(NDS)-0833, 2021). A site's number counts its element's sites in the structure's order.", "Our tests had no ²H, and no ¹⁴N in a molecule. Where water or a CH₃, NH₃ or NH₄ group turns, a measured coupling is an average, and can be far smaller.", "The remaining notes are on the crystal's structure and ground state.", "In a crystal of molecules, the gap in r²SCAN+rVV10 was typically 35 to 45% narrower than by G₀W₀ in our tests."], "caution": "Some of these results are doubtful; see the notes after them.", "structure": {"cell": {"a": 7.894, "b": 8.657, "c": 8.614, "alpha": 69.19, "beta": 76.76, "gamma": 64.59}, "sites": [["C", "2i", 0.0052, 0.2965, 0.4213], ["C", "2i", -0.0018, 0.1927, 0.0421], ["C", "2i", 0.0201, 0.4201, 0.7789], ["C", "2i", 0.0878, 0.6934, 0.1222], ["C", "2i", 0.0908, 0.4134, 0.315], ["C", "2i", 0.1156, 0.1166, 0.5313], ["C", "2i", 0.1901, 0.6451, 0.5794], ["C", "2i", 0.2116, 0.3646, 0.7837], ["C", "2i", 0.2111, 0.1058, 0.0198], ["C", "2i", 0.2883, 0.5528, 0.1182], ["C", "2i", 0.2938, 0.4003, 0.2826], ["C", "2i", 0.2994, 0.4798, 0.681], ["C", "2i", 0.4498, 0.2224, 0.2715], ["H", "2i", 0.0223, 0.052, 0.6132], ["H", "2i", 0.0341, 0.723, 0.8767], ["H", "2i", 0.055, 0.9126, 0.8891], ["H", "2i", 0.0804, 0.7811, 0.1918], ["H", "2i", 0.2134, 0.0285, 0.4576], ["H", "2i", 0.2, 0.1277, 0.6085], ["H", "2i", 0.2597, 0.7331, 0.4975], ["H", "2i", 0.3114, 0.5, 0.0134], ["H", "2i", 0.3191, 0.4356, 0.3833], ["H", "2i", 0.3956, 0.606, 0.1027], ["H", "2i", 0.4251, 0.1747, 0.1804], ["H", "2i", 0.4497, 0.442, 0.6788], ["H", "2i", 0.4154, 0.7613, 0.7676], ["H", "2i", 0.4487, 0.1405, 0.8873], ["H", "2i", 0.4638, 0.1189, 0.3911], ["O", "2i", 0.2988, 0.9606, 0.1173], ["N", "2i", 0.3035, 0.196, 0.8931]], "relaxed_in": "r²SCAN+rVV10", "starting_structure": "a measured one from the Crystallography Open Database"}, "values": {"sites": {"C1": {"Vzz_1e21_V_per_m2": 2.34, "asymmetry": 0.27}, "C2": {"Vzz_1e21_V_per_m2": 0.84, "asymmetry": 0.73}, "C3": {"Vzz_1e21_V_per_m2": 2.41, "asymmetry": 0.29}, "C4": {"Vzz_1e21_V_per_m2": -0.55, "asymmetry": 0.75}, "C5": {"Vzz_1e21_V_per_m2": 2.77, "asymmetry": 0.36}, "C6": {"Vzz_1e21_V_per_m2": 0.6, "asymmetry": 0.67}, "C7": {"Vzz_1e21_V_per_m2": 2.43, "asymmetry": 0.13}, "C8": {"Vzz_1e21_V_per_m2": -2.96, "asymmetry": 0.07}, "C9": {"Vzz_1e21_V_per_m2": 3.71, "asymmetry": 0.57}, "C10": {"Vzz_1e21_V_per_m2": 0.72, "asymmetry": 0.88}, "C11": {"Vzz_1e21_V_per_m2": 0.76, "asymmetry": 0.92}, "C12": {"Vzz_1e21_V_per_m2": 1.9, "asymmetry": 0.27}, "C13": {"Vzz_1e21_V_per_m2": 0.57, "asymmetry": 0.09}, "H1": {"Vzz_1e21_V_per_m2": 2.79, "asymmetry": 0.03, "isotope": "2H", "quadrupole_coupling_size_MHz": 0.193, "highest_NQR_line_MHz": 0.146}, "H2": {"Vzz_1e21_V_per_m2": 2.62, "asymmetry": 0.02, "isotope": "2H", "quadrupole_coupling_size_MHz": 0.181, "highest_NQR_line_MHz": 0.137}, "H3": {"Vzz_1e21_V_per_m2": 2.8, "asymmetry": 0.02, "isotope": "2H", "quadrupole_coupling_size_MHz": 0.193, "highest_NQR_line_MHz": 0.146}, "H4": {"Vzz_1e21_V_per_m2": 2.64, "asymmetry": 0.04, "isotope": "2H", "quadrupole_coupling_size_MHz": 0.182, "highest_NQR_line_MHz": 0.138}, "H5": {"Vzz_1e21_V_per_m2": 2.78, "asymmetry": 0.01, "isotope": "2H", "quadrupole_coupling_size_MHz": 0.192, "highest_NQR_line_MHz": 0.145}, "H6": {"Vzz_1e21_V_per_m2": 2.77, "asymmetry": 0.02, "isotope": "2H", "quadrupole_coupling_size_MHz": 0.191, "highest_NQR_line_MHz": 0.144}, "H7": {"Vzz_1e21_V_per_m2": 2.86, "asymmetry": 0.08, "isotope": "2H", "quadrupole_coupling_size_MHz": 0.198, "highest_NQR_line_MHz": 0.152}, "H8": {"Vzz_1e21_V_per_m2": 2.69, "asymmetry": 0.02, "isotope": "2H", "quadrupole_coupling_size_MHz": 0.186, "highest_NQR_line_MHz": 0.141}, "H9": {"Vzz_1e21_V_per_m2": 2.64, "asymmetry": 0.0, "isotope": "2H", "quadrupole_coupling_size_MHz": 0.182, "highest_NQR_line_MHz": 0.137}, "H10": {"Vzz_1e21_V_per_m2": 2.82, "asymmetry": 0.01, "isotope": "2H", "quadrupole_coupling_size_MHz": 0.195, "highest_NQR_line_MHz": 0.147}, "H11": {"Vzz_1e21_V_per_m2": 2.8, "asymmetry": 0.03, "isotope": "2H", "quadrupole_coupling_size_MHz": 0.194, "highest_NQR_line_MHz": 0.147}, "H12": {"Vzz_1e21_V_per_m2": 2.88, "asymmetry": 0.08, "isotope": "2H", "quadrupole_coupling_size_MHz": 0.199, "highest_NQR_line_MHz": 0.153}, "H13": {"Vzz_1e21_V_per_m2": 2.79, "asymmetry": 0.03, "isotope": "2H", "quadrupole_coupling_size_MHz": 0.193, "highest_NQR_line_MHz": 0.146}, "H14": {"Vzz_1e21_V_per_m2": 2.65, "asymmetry": 0.21, "isotope": "2H", "quadrupole_coupling_size_MHz": 0.183, "highest_NQR_line_MHz": 0.147}, "H15": {"Vzz_1e21_V_per_m2": 2.87, "asymmetry": 0.02, "isotope": "2H", "quadrupole_coupling_size_MHz": 0.198, "highest_NQR_line_MHz": 0.15}, "O": {"Vzz_1e21_V_per_m2": -14.2, "asymmetry": 0.34, "isotope": "17O", "quadrupole_coupling_size_MHz": 8.8, "highest_NQR_line_MHz": 2.58}, "N": {"Vzz_1e21_V_per_m2": -6.37, "asymmetry": 0.45, "Vzz_axis": "at 87° to the line to its nearest atom, an H", "isotope": "14N", "quadrupole_coupling_size_MHz": 3.15, "highest_NQR_line_MHz": 2.71}}}, "ground_state": {"method": "r²SCAN+rVV10", "program": "dft", "energy_above_hull_meV_per_atom": 104, "magnetic_order": "none"}, "notes_on_the_results": {"notes": ["By Löwdin's projections, N's p orbital along the axis of Vzz holds 1.57 electrons, and the two across it 1.25 each on average. These counts move charge from anions to cations, so they compare only between sites with like neighbours, and to about 0.03 electron. In our tests such counts followed large changes of a gradient, but not always those of about 10%.", "Where the asymmetry is near 1, Vzz's sign and axis say little.", "The remaining notes are on the crystal's structure and ground state.", "Its volume ends 8% smaller than in the measured structure from which it began. The calculation leaves out thermal and zero-point expansion."]}, "run_times": {"this_property": ["r²SCAN+rVV10 single point with electric field gradients (60 atoms, 100 k-points): 27 s on 16 vCPUs (Intel Xeon).", "r²SCAN+rVV10 single point (60 atoms, 100 k-points): 55 s on 16 vCPUs (Intel Xeon).", "Together these used 22 vCPU-minutes."]}}